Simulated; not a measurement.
{"formula": "LiAgSe", "space_group": "Fddd", "property": "spin–orbit splittings at the band edges", "method": {"name": "r²SCAN with spin–orbit coupling", "program": "our DFT code", "known_error": "In our tests on 11 semiconductors with no atom heavier than tellurium, r²SCAN's split-off energies were typically 5% under the measured ones (in Carrier and Wei, arXiv:cond-mat/0403409), while its gaps are usually too narrow, and its spin splittings have had only one test against measurement (Sakano et al., arXiv:1205.3005)."}, "notes": ["The bands, and so the gap, were made self-consistent with spin–orbit coupling, with no atom moved.", "The crystal has an inversion, which with time reversal keeps every level twofold, so no band's spins are split.", "The remaining notes are on the crystal's structure and ground state.", "r²SCAN puts Cu's and Ag's filled d levels too high, so such a compound's gap is typically 0.6 to 1.1 eV too narrow, and can close."], "values": {"r²SCAN_gap_without_the_coupling_eV": 1.9, "r²SCAN_gap_with_the_coupling_eV": 1.88, "valence_top_at": "Γ", "conduction_bottom_at": "Γ", "valence_spin_splitting_meV": 0, "valence_spin_splitting_coefficient_α_eV_Å": 0, "conduction_spin_splitting_meV": 0, "conduction_spin_splitting_coefficient_α_eV_Å": 0}, "structure": {"origin_choice": 2, "cell": {"a": 8.685, "b": 9.67, "c": 12.256}, "sites": [["Li", "16g", 0.125, 0.125, 0.4853], ["Ag", "16c", 0, 0, 0], ["Se", "16f", 0.125, 0.4195, 0.125]], "relaxed_in": "r²SCAN", "starting_structure": "a calculated one from the Alexandria database"}, "ground_state": {"method": "r²SCAN", "program": "our DFT code", "energy_above_hull_meV_per_atom": 25, "magnetic_order": "none"}, "repeats": [{"of": "a study of the band edges with spin–orbit coupling", "report": ["VASP calculated the crystal again in r²SCAN with spin–orbit coupling, self-consistently and with no atom moved. VASP's levels were taken at the k-points of our DFT code's edges. The bands without the coupling are our DFT code's.", "Band gap with the coupling: 1.88 eV, direct, at Γ.", "Without the coupling, neither edge is a threefold level that lies clear of the other bands, so no split-off energy is given.", "The crystal has an inversion, which with time reversal keeps every level twofold, so no band's spins are split."]}], "notes_on_the_results": {"notes": ["Without the coupling, neither edge is a threefold level that lies clear of the other bands, so no split-off energy is given."]}, "run_times": {"this_property": ["Our DFT code, r²SCAN+SOC single point with band energies (12 atoms, 45 k-points, with a search for the band edges over many further k-points): 21 s on 16 vCPUs (Intel Xeon)."]}}